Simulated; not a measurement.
{"formula": "MgIn2SnBr6", "space_group": "R3", "property": "electric field gradients and quadrupole couplings", "method": {"name": "r²SCAN+rVV10", "program": "dft", "known_error": "In our tests on 74 crystals, 83 quadrupole couplings of various elements lay typically 10% from the measured ones, and within 25% four times in five, though small ones can be far off."}, "notes": ["The gradients are for atoms at rest. Vzz is the tensor's principal value of largest size. A coupling is the size of eQVzz/h, for the isotope's tabulated quadrupole moment Q (Stone, IAEA, INDC(NDS)-0833, 2021). A site's number counts its element's sites in the structure's order.", "Spin–orbit coupling is left out, which can move the gradients at and beside In and Sn. In our tests it moved some heavy elements' by next to nothing, and Bi's in Bi₂Se₃ by over half.", "The remaining notes are on the crystal's structure and ground state.", "The gap of a halide in r²SCAN+rVV10 is typically 25 to 35% too narrow, by our tests."], "structure": {"cell": {"a": 7.79, "c": 18.38}, "sites": [["Mg", "3a", 0, 0, 0], ["In", "3a", 0, 0, 0.228], ["In", "3a", 0, 0, 0.7288], ["Sn", "3a", 0, 0, 0.4993], ["Br", "9b", 0.0311, 0.6014, 0.7543], ["Br", "9b", 0.0929, 0.3474, 0.5903]], "relaxed_in": "r²SCAN+rVV10", "starting_structure": "a calculated one from the Alexandria database"}, "values": {"sites": {"Mg": {"Vzz_1e21_V_per_m2": 0.125, "asymmetry": 0.0, "isotope": "25Mg", "quadrupole_coupling_size_MHz": 0.602, "highest_NQR_line_MHz": 0.181}, "In1": {"Vzz_1e21_V_per_m2": 1.03, "asymmetry": 0.0, "isotope": "115In", "quadrupole_coupling_size_MHz": 19.2, "highest_NQR_line_MHz": 3.2}, "In2": {"Vzz_1e21_V_per_m2": 2.94, "asymmetry": 0.0, "isotope": "115In", "quadrupole_coupling_size_MHz": 54.9, "highest_NQR_line_MHz": 9.14}, "Sn": {"Vzz_1e21_V_per_m2": 1.73, "asymmetry": 0.0}, "Br1": {"Vzz_1e21_V_per_m2": 14.9, "asymmetry": 0.21, "Vzz_axis": "towards a neighbouring Sn", "isotope": "79Br", "quadrupole_coupling_size_MHz": 111, "highest_NQR_line_MHz": 56.0}, "Br2": {"Vzz_1e21_V_per_m2": 16.8, "asymmetry": 0.18, "Vzz_axis": "at 14° to its shortest bond (to Mg)", "isotope": "79Br", "quadrupole_coupling_size_MHz": 125, "highest_NQR_line_MHz": 62.9}}}, "ground_state": {"method": "r²SCAN+rVV10", "program": "dft", "energy_above_hull_meV_per_atom": 70, "magnetic_order": "none"}, "notes_on_the_results": {"notes": ["By Löwdin's projections, Br1's p orbital along the axis of Vzz holds 1.76 electrons, and the two across it 1.86 each on average; Br2's p orbital along the axis of Vzz holds 1.76 electrons, and the two across it 1.87 each on average. These counts move charge from anions to cations, so they compare only between sites with like neighbours, and to about 0.03 electron. In our tests an imbalance of under 0.2 electron followed the gradient poorly."]}, "run_times": {"this_property": ["r²SCAN+rVV10 single point with electric field gradients (10 atoms, 5×5×5 k-mesh): 44 s on 4 vCPUs (Intel Xeon).", "r²SCAN+rVV10 single point (10 atoms, 5×5×5 k-mesh): 54 s on 4 vCPUs (Intel Xeon).", "Together these used 6.5 vCPU-minutes."]}}